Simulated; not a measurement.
{"title": "Selective deposition: Ru(acac)₃ [tris(acetylacetonato)ruthenium] on a layer of the inhibitor AcOH [acetic acid] on methylated amorphous SiO₂ (a model of SiOCH), with 2.8 Si–CH₃ and 1.4 OH per nm²", "layer": {"each_molecule_binds_by": "AcOH + OH* → C₂H₃O₂* + H₂O", "molecules_in_the_full_cell": 1, "molecules_per_nm2": 0.7, "note": "The layer is taken as given here, whether or not it would form and last at a process's temperature."}, "notation": "A star marks what is bound to the surface, and an inhibitor's group is written as its formula in square brackets.", "series": [{"series": "Selective deposition: Ru(acac)₃ [tris(acetylacetonato)ruthenium] on a layer of AcOH [acetic acid] on each surface", "what_changes": "the surface"}, {"series": "Selective deposition: each precursor on a layer of AcOH [acetic acid] on methylated amorphous SiO₂ (a model of SiOCH), with 2.8 Si–CH₃ and 1.4 OH per nm²", "what_changes": "the precursor"}, {"series": "Selective deposition: Ru(acac)₃ [tris(acetylacetonato)ruthenium] on a layer of each inhibitor on methylated amorphous SiO₂ (a model of SiOCH), with 2.8 Si–CH₃ and 1.4 OH per nm²", "what_changes": "the inhibitor"}], "method": {"slab": "The slab was cut from a glass that the learned potential PET-MAD-S 1.6 quenched from the melt, and that r²SCAN+rVV10 relaxed to zero stress. Its lower part is held, and the cut bonds there are capped with H or OH. That potential chose which silanols to condense, and CH₃ then took the place of four of the six OH that were left. One OH lies in the open, and the other is sheltered, on a Si that also bears a CH₃. r²SCAN+rVV10 relaxed that, and found none of a learned potential's annealed forms lower. Learned potentials proposed the layer's packing. For this record DFT relaxed all but the 34 held atoms of the slab's 114 (Si₂₉C₆H₂₂O₅₇), in a periodic cell of 12.05 by 12.04 Å at 91° (1.45 nm²) that is 32.5 Å high.", "dft": "Plane-wave PAW DFT, with a cutoff of 540 eV (around which the plane waves fade out), the Γ point alone, Gaussian smearing of 0.01 eV and a dipole correction. Each gas is one molecule in a box, at the same cutoff. Structures were converged on r²SCAN+rVV10's own forces, to 0.05 eV/Å, or at worst 0.1, unless a doubt says otherwise, by our optimiser, in which a learned potential only chooses the next point. Each energy is then a single point with a search for lower electronic states, magnetic ones included. The values in HSE06-D3(BJ), optB88-vdW and rev-vdW-DF2 are such single points on r²SCAN+rVV10's structures, and not those methods' own minima or saddles.", "search": "The structures were proposed by the potential PET-MAD (PET-MAD-S 1.6, learned from r²SCAN without spin), with D3(BJ) added. For binding, the whole precursor was dropped on the layer from up to 32 starts, and the lowest were briefly annealed with the layer. A reaction's own start counts as bound too, unless the potential's way in to it has a hump that would hinder it. A lower start behind such a hump is noted, or listed as a reaction if it binds by over 1.8 eV. Each search's energies count from the lowest, in DFT, of a few forms of the layer alone, among them any lower one that it had itself made. These reactions were searched, unless a note says otherwise: up to three sorts with the face itself, at the roomiest places that the layer leaves, and the likeliest of a few sorts of attack on the inhibitor. For each, the precursor was lowered into the layer from up to 32 starts, held with its bonds half made, and annealed. The lowest structures were climbed to saddles, or scanned along those bonds. Where the top was low, the precursor was also drawn back out by stages, to look for a higher point on its way in. DFT then converged the best path's top and its products, but didn't follow the path between them. A saddle has a negative curvature in DFT along the reacting bonds, and may have soft unstable motions besides. Where none was reached, the top is a structure that springs held, without the springs' energy, which can lie above or below the true saddle. Where the way in has a top too, the values are for the one whose free energy at 500 K is estimated to be higher, and each rate takes whichever is higher by its own method and temperature. A second learned potential also annealed some of the best structures, and its structure is used where DFT found that clearly lower. A lower pose or path, or another reaction altogether, may exist.", "states": "All of these are r²SCAN+rVV10's, unless a key names another method. An atom's number is its place in the cell, and a bonded neighbour is any atom within about 1.3 times the sum of the covalent radii, which at a saddle can be a mere contact. Energies count from the surface before the step, with any arriving gas far away. Atoms' moments are Hirshfeld's. A slab's gap and edges are those of the whole thin slab at its k-points, surface states and underside included, so they aren't the material's own. The dipole is the whole cell's, and is positive where its positive end is on top. The room above a site is the mean distance to the inhibitors' nearest heavy atom from points 1.5, 3 and 4.5 Å above it, each counted up to 6 Å. Positions are those of the precursor and the atoms that hold it, with the vacuum along +z.", "rates": "Rates are by transition-state theory, from each named method's energies on r²SCAN+rVV10's structures, with a value for each temperature. The spread is the range of the methods' logarithms. rev-vdW-DF2 and optB88-vdW are close kin, so their agreement shows little. Gases are ideal, with their translation, rigid rotation, symmetry number and spin. Estimated vibrations come from a rule of ours, which turns a gas's rigid motions into soft vibrations and is fitted to calculated ones, so their prefactors are only typical ones. On 919 calculated states, most of them outside that fit, it misses the free energy's thermal part by 12% on average (about 13-fold in a rate at 280 °C), and by far more with bulky ligands, so it's shifted to match a like calculated state where there is one. For a bulky precursor that is bonded or reacting on an insulator's layer, that shift instead comes from fits of ours to how tightly its structure is held, made on about 4,000 calculated states. With each face left out in turn, they miss those states' thermal part by 5% on average (about threefold in a rate at 250 °C). They're less sure in the most crowded states, and at a top that is no saddle. Every site is taken to cover 0.2 nm², to match the calculated one, to ignore its neighbours and to trap each molecule that strikes it while it's empty. Desorption follows from that by detailed balance. “At once” marks a constant over kT/h, about 10¹³ s⁻¹, where this theory fails and no spread is given. A reaction's rate is how fast an unreacted site is converted for good, if that were its only reaction. A product can fall back until its by-product leaves, or until a further step uses it up, which is assumed to take a second. Only the time that a site spends unreacted is counted, so a rate can exceed that step's. The rate includes the wait for a molecule, so it can't exceed the collisions, and methods that all reach that limit may still differ on the barrier. Tunnelling, other conformers and a weakly bound molecule's free gliding are left out, so the spread isn't the whole error. These are single steps on an ideal face, and not rates of growth."}, "known_errors": ["This method's transition states missed our check against measurements: r²SCAN+rVV10 put 18 of 19, mostly of small molecules on silicon and metals, lower against the gas than experiments do, and was off by 0.38 eV on average (76% of their mean size, or 3.7 decades in a rate at 250 °C), and rev-vdW-DF2 by 0.30 eV (59%). A second check judged r²SCAN+rVV10's mean errors by pass marks that we fixed beforehand. Its measurements are mostly of small molecules, and its desorptions mostly of weakly bound ones, near 200 K. The 55 free-energy barriers to desorption from metals were 22% off, mostly too high, which passes, but is no better than guessing one value for all (rev-vdW-DF2 was 30% off, mostly too low, and misses). Without Au and Ag r²SCAN+rVV10's error is 32%, which would miss. The 31 on bare oxides and graphite were 18% off, which passes (rev-vdW-DF2 was 29% off, and misses). The 20 prefactors of desorption were 1.5 decades off, mostly too high, which only just passes, but is no better than guessing one value for all. The 16 free-energy barriers to a first reaction on metals were 26% off, mostly too low, which misses (rev-vdW-DF2 was 26% off, mostly too low, and misses). The 14 free-energy barriers to a layer's decomposition on metals were 51% off, mostly too high, which misses, and is no better than guessing one value for all (rev-vdW-DF2 was 50% off, and misses). The worst was four times too high, in a perfect layer that left its fragments no free site, and 3 more layers gave no value. The 10 chances that a precursor reacts at a collision were 4.2 decades off, too high in 8, which misses, and is no better than guessing one value for all (rev-vdW-DF2 was 4.0 decades off, too high in 8, and misses). About half of those references are our estimates from the dose that saturates a face, whereas the calculation is for its best site. The 12 chances that H₂ or CH₄ reacts at a collision with a metal were 1.6 decades off, too high in 12, which passes (rev-vdW-DF2 was 1.0 decades off, too high in 10, and passes). The 43 full layers' densities were 27% off, which misses. On metals the outcome was right for 42 of 43 molecules that react on heating, and 18 of 27 that leave whole, which misses. Another 5 of its slowest cases hadn't ended. No rate was checked for a precursor of Mo, Ru or Hf, on a native oxide, or for any precursor on a layer.", "The layer is one packing in a small periodic cell, on an ideal slab, and a missing molecule repeats in every cell. A real layer has a range of gaps, and boundaries and dirt, and can spread aside to make room. A co-reactant can also change it, as by hydrolysing a silane's remaining ligands. So these numbers don't say whether a real film grows. No barrier in a layer has been checked against a measurement.", "Forty cases on layers were searched again, from another seed and with twice the effort. In r²SCAN+rVV10, 76 bound states moved by 0.06 eV on average (5% of the binding), and three were lower by 0.2 to 0.9 eV. 126 reactions' tops moved by 0.15 eV (13% of their mean distance from the gas's level): 12 were lower by 0.2 to 1.3 eV, and 14 higher by 0.2 to 1.0. So the fastest rate at 250 °C moved over a hundredfold on 17 of 75 faces. Both searches share their potentials and their rules for sites, and can miss the same path.", "Outside the rates, energies are electronic ones, extrapolated to no smearing, with no zero-point, thermal or entropy terms and no spin–orbit coupling. They hold for this slab and coverage, and the slab's size wasn't varied for this case.", "These are calculated steps on ideal slabs, and no forecast of whether or where a film grows, even where the methods agree. A rule that we built on such steps called 22 of 50 published cases of selective deposition rightly (44%), where always saying “no selectivity” gets 25.", "The SiOCH slab may not be in its lowest form. "], "doubts": ["This is one patch of 1.5 nm² of one glass, whose sites differ from each other and from other patches'. It has strained small rings, and hollows about 5 Å deep. Its methyls are all on top, where a real low-k film also has them inside, and often pores."], "on_the_full_layer": {"doubts": ["Some of these results are doubtful; see the notes after them."], "the_layer_alone": {"room_above_the_roomiest_site_Å": 6.0, "gap_eV": {"r²SCAN+rVV10": 5.8, "HSE06-D3(BJ)": 6.88}, "band_edges_from_the_vacuum_eV": {"r²SCAN+rVV10": {"highest_filled": -6.81, "lowest_empty": -1.02}, "HSE06-D3(BJ)": {"highest_filled": -7.73, "lowest_empty": -0.85}}, "dipole_e_Å": 0.18}, "binding": {"doubts": ["Some of these results are doubtful; see the notes after them."], "value": {"quantity": "adsorption energy of the whole precursor, which is negative where it binds", "eV": {"r²SCAN+rVV10": -1.03, "HSE06-D3(BJ)": -1.18, "optB88-vdW": -1.43, "rev-vdW-DF2": -0.97}, "agreement": "The slab's 4 methods with dispersion agree on the sign, and span 0.46 eV, or 45% of r²SCAN+rVV10's value."}, "held_by": "no bond or hydrogen bond, going by distances", "shortest_distances_Å": {"its O to the face's H": 2.41}, "height_of_its_Ru_above_the_undisturbed_layer's_highest_heavy_atom_Å": 1.4, "bader_charge_of_the_bound_molecule_e": 0.01, "notes_on_the_results": {"doubts": ["The bound precursor comes within 2.6 Å of its periodic image, so its energy includes that contact."]}}, "reactions": [{"sort": "exchange of its acac with the face's O–H", "equation": "O–H* + Ru(acac)₃ → O–Ru(acac)₂* + Hacac"}, {"sort": "an attack at the O that anchors the inhibitor, with a ligand going to the face's Si", "equation": "[C₂H₃O₂]* + Ru(acac)₃ → acac* + [C₂H₃O₂]Ru(acac)₂"}], "rates": {"celsius": [150, 250, 350], "gas_pressure_Pa": 10, "log10_collisions_with_a_site_per_second": [4.1, 4.1, 4.0], "the_whole_molecule": {"vibrations": "estimated", "entropy_of_adsorption_J_per_mol_K_at_250_C_and_1_bar": -219, "desorption": {"log10_prefactor_per_second_at_250_C": 19.3, "arrhenius_activation_energy_eV_at_250_C": {"r²SCAN+rVV10": 0.91, "rev-vdW-DF2": 0.86, "optB88-vdW": 1.32, "HSE06-D3(BJ)": 1.07}, "log10_rate_constant_per_second": {"r²SCAN+rVV10": [8.4, 10.5, 11.9], "rev-vdW-DF2": [9.0, 11.0, 12.3], "optB88-vdW": [3.6, 6.6, 8.6], "HSE06-D3(BJ)": [6.5, 9.0, 10.6], "spread": [5.4, 4.4, 3.7]}}, "log10_share_of_sites_taken_if_it_did_not_react": {"r²SCAN+rVV10": [-4.3, -6.4, -7.9], "rev-vdW-DF2": [-4.9, -7.0, -8.3], "optB88-vdW": [-0.1, -2.5, -4.6], "HSE06-D3(BJ)": [-2.4, -4.9, -6.6], "spread": [4.8, 4.5, 3.7]}}, "reactions": [{"equation": "O–H* + Ru(acac)₃ → O–Ru(acac)₂* + Hacac"}, {"equation": "[C₂H₃O₂]* + Ru(acac)₃ → acac* + [C₂H₃O₂]Ru(acac)₂, where the inhibitor's group is in square brackets", "vibrations": "estimated", "over_its_transition_state_from_the_bound_molecule": {"log10_prefactor_per_second_at_250_C": 11.0, "log10_rate_constant_per_second": {"r²SCAN+rVV10": [-17.1, -11.7, -8.1], "rev-vdW-DF2": [-18.0, -12.4, -8.7], "optB88-vdW": [-18.4, -12.8, -9.0], "HSE06-D3(BJ)": [-19.5, -13.7, -9.7], "spread": [2.4, 2.0, 1.6]}}, "log10_rate_per_site_per_second_if_it_were_the_only_reaction": {"r²SCAN+rVV10": [-21.4, -18.2, -15.9], "rev-vdW-DF2": [-22.9, -19.4, -17.0], "optB88-vdW": [-18.6, -15.4, -13.6], "HSE06-D3(BJ)": [-21.9, -18.6, -16.3], "spread": [4.3, 4.0, 3.4]}}]}, "notes_on_the_results": {"doubts": ["D3's coefficients for Ru switch near these structures, by a step of about 0.10 eV for each such atom, so HSE06-D3(BJ)'s values are less sure."]}}, "run_times": ["annealing of the layer with the learned potential PET-MAD and D3(BJ) (114 atoms): 529 s on 16 vCPUs (AMD EPYC).", "search for the precursor's poses on the layer with the learned potential PET-MAD and D3(BJ) (157 atoms): 1,236 s on 16 vCPUs (AMD EPYC).", "search for the precursor's reaction in the layer with the learned potential PET-MAD and D3(BJ), 2 runs (157 atoms): 3,024 to 3,292 s each on 16 vCPUs (AMD EPYC, Intel Xeon).", "r²SCAN+rVV10 relaxation of a molecule in the DFT code, with the learned potential PET-MAD choosing the steps, 3 runs (36 to 43 atoms): 225 to 858 s each on 16 vCPUs (AMD EPYC, Intel Xeon).", "r²SCAN+rVV10 single point of a molecule in the DFT code, with a search for lower electronic states, 3 runs (36 to 43 atoms): 81 to 195 s each on 16 vCPUs (AMD EPYC, Intel Xeon).", "r²SCAN+rVV10 relaxation, with the learned potential PET-MAD choosing the steps, 11 runs (114 to 157 atoms): 36 to 697 s each on 16 vCPUs (AMD EPYC, Intel Xeon).", "anneals by molecular dynamics, and relaxations with a learned potential, and not DFT, 3 runs (157 atoms): 138 to 176 s each on one shared H100.", "r²SCAN+rVV10 single point, with a search for lower electronic states, 8 runs (114 to 157 atoms): 61 to 536 s each on 16 vCPUs (AMD EPYC, Intel Xeon).", "r²SCAN+rVV10 search for a saddle in the DFT code, with the learned potential PET-MAD choosing the steps, 4 runs (157 atoms): 543 to 3,001 s each on 16 vCPUs (Intel Xeon).", "r²SCAN+rVV10 relaxation of a molecule in the DFT code, with the learned potential PET-MAD choosing the steps (15 atoms): 41 s on 8 vCPUs (AMD EPYC).", "r²SCAN+rVV10 single point of a molecule in the DFT code, with a search for lower electronic states (15 atoms): 29 s on 8 vCPUs (AMD EPYC).", "search for a free molecule's chelates with the learned potential PET-MAD and D3(BJ), 2 runs (36 atoms): 109 to 224 s each on 8 vCPUs (AMD EPYC).", "rev-vdW-DF2 single point, with a search for lower electronic states (114 atoms): 56 s on 16 vCPUs (AMD EPYC).", "optB88-vdW single point, with a search for lower electronic states (114 atoms): 52 s on 16 vCPUs (AMD EPYC).", "HSE06-D3(BJ) single point, with a search for lower electronic states (114 atoms): 206 s on 16 vCPUs (AMD EPYC).", "rev-vdW-DF2 single point of a molecule in the DFT code, with a search for lower electronic states, 2 runs (36 to 43 atoms): 78 to 222 s each on 16 vCPUs (AMD EPYC, Intel Xeon).", "optB88-vdW single point of a molecule in the DFT code, with a search for lower electronic states, 2 runs (36 to 43 atoms): 85 to 86 s each on 16 vCPUs (AMD EPYC).", "HSE06-D3(BJ) single point of a molecule in the DFT code, with a search for lower electronic states (43 atoms): 18 s on one H200.", "rev-vdW-DF2 single point of a molecule in the DFT code, with a search for lower electronic states (15 atoms): 19 s on 8 vCPUs (AMD EPYC).", "optB88-vdW single point of a molecule in the DFT code, with a search for lower electronic states (15 atoms): 19 s on 8 vCPUs (AMD EPYC).", "HSE06-D3(BJ) single point of a molecule in the DFT code, with a search for lower electronic states (15 atoms): 25 s on 8 vCPUs (AMD EPYC).", "HSE06-D3(BJ) single point of a molecule in the DFT code, with a search for lower electronic states (36 atoms): 410 s on 16 vCPUs (Intel Xeon).", "rev-vdW-DF2 single points on 7 structures in the DFT code, with a search for lower electronic states (157 atoms): 1,483 s on 16 vCPUs (Intel Xeon).", "optB88-vdW single points on 7 structures in the DFT code, with a search for lower electronic states (157 atoms): 2,507 s on 16 vCPUs (Intel Xeon).", "HSE06-D3(BJ) single points on 7 structures in the DFT code, with a search for lower electronic states (157 atoms): 10,065 s on 16 vCPUs (Intel Xeon)."]}